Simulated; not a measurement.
{"formula": "VCrFe6", "space_group": "Pm-3", "property": "magnetic ground state among collinear orders", "method": {"name": "r²SCAN", "program": "dft", "known_error": "On metals of V to Ni other than oxides and halides in our tests, it told rightly whether a magnet has a net moment or is an antiferromagnet in 82 of 96, made strong magnets' net moments 14% too large on average, and gave moments to 13 of 22 that have no magnetic order. Its competing phases and elements may have used any of our builds. Put on one zero, their energies agreed within 0.13 meV per atom in nine of ten, but about one magnetic run in fifty ended in another state."}, "notes": ["The moments are spins alone, and a site's is that within a sphere whose radius is about 0.4 of its atom's shortest bond.", "The polarisation is averaged over about 0.1 eV.", "Moments that are too large can reverse the polarisation's sign, as they do in iron.", "r²SCAN puts the magnetic metals Cr, Fe and Co too low in energy beside many of their compounds, so one that has been made can seem unstable, most of all where that element is among its competing phases.", "In our tests r²SCAN made most magnetic metals' net moments too large, a few by over half. A weak moment can be several times too large, and even a large one may not be real."], "caution": "Some of these results are doubtful; see the notes after them.", "structure": {"cell": {"a": 4.607}, "sites": [["V", "1a", 0, 0, 0], ["Cr", "1b", 0.5, 0.5, 0.5], ["Fe", "6f", 0.2506, 0, 0.5]], "relaxed_in": "r²SCAN", "starting_structure": "a calculated one from the Alexandria database"}, "values": {"magnetic_order": "ferrimagnetic", "kind_of_order_is_decided_in_this_method": true, "net_moment_μB_per_formula_unit": 11.14, "magnetisation_T": 1.33, "site_moments_μB": {"V": -1.59, "Cr": -2.55, "Fe": 2.69}, "spin_polarisation_at_fermi_level_percent": 29, "list_of_orders": [{"order": "the ground state's order (spins opposed in none of the Fe–Fe pairs at 2.30 Å, all of the Cr–Fe pairs at 2.57 Å and all of the Fe–V pairs at 2.58 Å)", "energy_meV_per_magnetic_atom": 0}, {"order": "spins opposed in none of the Fe–Fe pairs at 2.30 Å, 2/3 of the Cr–Fe pairs at 2.57 Å and 2/3 of the Fe–V pairs at 2.58 Å (1.1 μB on V)", "energy_meV_per_magnetic_atom": 234}, {"order": "spins opposed in half of the Fe–Fe pairs at 2.30 Å and half of the Cr–Fe pairs at 2.57 Å (no moment on V and 0.4 μB on Cr)", "energy_meV_per_magnetic_atom": 289}, {"order": "spins opposed in all of the Fe–Fe pairs at 2.30 Å, half of the Cr–Fe pairs at 2.57 Å and half of the Fe–V pairs at 2.58 Å (0.5 μB on V)", "energy_meV_per_magnetic_atom": 428}]}, "ground_state": {"method": "r²SCAN", "program": "dft", "energy_above_hull_meV_per_atom": 101}, "notes_on_the_results": {"notes": ["By their coarse meshes of k-points, the list's energies can be several meV off.", "Spins are parallel out to 2.30 Å, and opposed in all of the Cr–Fe pairs at 2.57 Å and in all of the Fe–V pairs at 2.58 Å.", "This is the lowest state found from 22 collinear starts. The list's distances and energies, per V or Cr or Fe atom, are from rougher runs with fewer k-points, on the structure relaxed from parallel spins. Some spins of a parallel start turned over by themselves, so there is no relaxed parallel state to compare with. The list leaves out further states, from +317 up."]}}